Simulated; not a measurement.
{"subject": "A step of wet etching: the Si–Si bond of SiH₂(OH)–SiH₂PH₂, attacked in water by HO₂⁻, as an oxidant, with 3 further water molecules", "context": "The cluster is a free molecule that stands for one site of phosphorus-doped silicon, with no lattice to hold it. The etchant is met in the SC-1 clean. Clusters and etchants are crossed systematically, so this needn't be a workable etch, and one step's rate isn't a film's etch rate.", "cluster_smiles": "O[SiH2:1][SiH2:2]P", "etchant_smiles": "[O-:3][OH:4]", "numbered_atoms": "1 is the centre, 2 leaves it, and 3 or an atom like it attacks, and parts from 4. Protons on N, O, S and halogens are free to move, so the names are of the starting forms.", "total_charge": -1, "method": {"search": "A learned potential (OrbMol-v2), with a correction for the solvent that we fitted to DFT, searched at random for the complexes, intermediates and saddles, with protons passing directly or by way of the other molecules. It kept only paths on which the named etchant breaks the named bond, though a water may bind the centre too, and which leave the cluster's other bonds whole. So an attack by another of the molecules, on another bond or on a capping group may be faster. Most of that search ran on a quicker network that we taught to copy the potential, which then refined the lowest. All structures are closed shells, so no path by way of radicals, or of the solid's own electrons and holes, was searched.", "structures_and_vibrations": "B3LYP-D4 in PySCF, in a C-PCM continuum of water with SMD's radii (but at least 2 Å for metals), then converged the lowest candidates, followed each saddle downhill to both its ends by relaxations in short steps, and gave the vibrations, by differences of its forces. Its basis is def2-SVP on H to F, and def2-TZVP on heavier atoms without the main groups' f functions, with diffuse functions on N, chalcogens and halogens. Every structure, vibration and energy here is from DFT or beyond. ", "energies": "Final energies are single points by PySCF, in the def2-TZVPD basis with density fitting, in SMD's continuum of water at 25 °C, with SMD18's radii for Br and I and at least 2 Å for each metal. Elements past Kr have def2's scalar-relativistic core potentials, and there is no other relativity, no spin–orbit coupling and no counterpoise correction. The second continuum is C-PCM, with 1.2 times the van der Waals radii (1.32 Å for H, and at least 2.4 Å for metals) and no surface tensions. The values in a vacuum are on the same structures. There most ions with two or more negative charges don't bind their last electrons, which only the basis holds in. CCSD(T) is a composite estimate of its basis limit in a vacuum, with ωB97M-V's solvation energy added: Hartree–Fock in quadruple zeta, MP2's correlation extrapolated from triple and quadruple zeta (both by PySCF), and Psi4's DLPNO-CCSD(T) less its local MP2 in triple zeta, with its normal cut-offs, but for a tight one on pairs and looser ones on triples. The bases are jun-cc-pV(n+d)Z for H, B to F and Al to Cl, cc-pwCVnZ for the d block, and aug-cc-pwCVnZ less its highest diffuse shell for the heavier p block, with core potentials from Cu on. The d block's outer cores and the heavier p block's d shells are correlated, and other cores are frozen. On 14 small reactions of ours, the local approximation was 0.014 eV (0.6% of their mean size) from canonical CCSD(T) on average, and at most 0.04 eV (3%), and bound every complex a little too weakly.", "charges_and_bond_orders": "Charges, Wiberg's bond orders (both in intrinsic atomic orbitals) and frontier levels are ωB97M-V's in SMD. Atoms are numbered by their lines in that point's own structure, and angles are in degrees.", "free_energies": "A free energy adds to each method's energy the zero-point and thermal terms of a rigid rotor and harmonic oscillator, with Grimme's free-rotor entropy for soft modes, at 1 mol/L. Each state is the lowest arrangement that was found for it, with no symmetry number or entropy of conformers, so values are for one bond. Changes of conformer and of hydrogen bonds, the moves of protons away from an intermediate's centre or within the reactants' and products' complexes, and a metal's uptake of water are all taken to be fast.", "barriers_and_rates": "The barrier is the largest rise in free energy along the path, from the separate reactants, their complex, or any intermediate that is reached before that rise's top. B3LYP-D4, with estimated thermal terms, judges which minima off the path are so reached. But where such a minimum seemed deep enough to raise the barrier, and its way in lay within about 30 kJ/mol of that top, ωB97M-V at 25 °C settles it for all methods. Every method's barrier is along the path that is lowest by ωB97M-V, which needn't be its own lowest. Rates are Eyring's, with no tunnelling or recrossing. The continuum is that of pure water at 25 °C at every temperature, which is a rough stand-in for a hot or concentrated bath, and its own entropy is counted in the energy. Bringing molecules together costs a gas's entropy here, so a barrier from the separate reactants probably grows too fast with temperature, by roughly 15 kJ/mol in 100 K, and these rates give no reliable activation energy."}, "known_errors": "These calculations missed their check against measurements, in every method. On 31 measured rates of molecules in water, ωB97M-V's barriers are 13 kJ/mol (17%) off on average, which is over a hundredfold in rate. It orders 49 of 53 clearly different pairs of molecules' rates rightly, but its differences are about as far off as the measured ones are large. Against 19 etch rates of Si, Ge and their compounds, each taken as one site's barrier, it's 27 kJ/mol (30%) off, and orders only 16 of 21 clear pairs rightly, so it doesn't predict selectivities. Its 22 activation energies are 30 kJ/mol (51%) too low on average. No molecule tested an oxidation, fluoride's attack on Si, or any bond of Si or Ge but Si–O, and nothing tested HfO₂, ZrO₂, a low-k film or any III–V compound but AlN. For Si–Si and Si–H bonds, ωB97M-V's barriers are 4 kJ/mol (5%) off on average against five etch rates of silicon, in baths with no oxidant. In our oxidations by peroxides, ωB97M-V is on average 14 kJ/mol (about 12% of the barrier) above CCSD(T) at 100 highest saddles whose O–O is over 1.7 Å, by up to 49, but on average level with it at 292 shorter ones. So a barrier with a long O–O is probably too high, and its choice between two mechanisms with unlike O–O lengths is unreliable. The products' complex is the lowest oxidised form that was found, which may lie further steps beyond the last saddle. In our own tests, three new searches in place of the one, with an earlier and less thorough way of following them up, moved 102 barriers by 4 kJ/mol (6%) on average, 13 of them by over 10, and by at most 26. Converging and vibrating the structures again in a triple-zeta basis on every atom moved 21 smaller cases' barriers by 1.2 kJ/mol (1.4%) on average, and by at most 4. The forces leave out the grid's response. Adding it, on a finer grid, moved 34 structures' free energies by 0.3 kJ/mol on average (0.4% of a typical barrier), and by at most 3.", "separate_reactants": {"about": "The zero of every level is the cluster alone at 1 mol/L, and the etchant together with its waters at 1 mol/L, each in the continuum. The etchant's waters are arranged as in a further search, for forms with fewer hydrogen bonds, whose softer vibrations lower the free energy. ", "cluster": {"centre": "Si2", "centre's_charge": 0.87, "centre's_neighbours": [{"atoms": "Si2–Si3", "group": "SiH₂(P), which leaves", "length_ang": 2.347, "bond_order": 0.95, "charge": 0.33}, {"atoms": "Si2–O1", "group": "OH", "length_ang": 1.67, "bond_order": 0.74, "charge": -0.91, "hydrogen_bonds_accepted": 0, "angle_from_the_leaving_atom": 110}, {"atoms": "Si2–H6", "group": "H", "length_ang": 1.484, "bond_order": 0.93, "charge": -0.15, "angle_from_the_leaving_atom": 114}, {"atoms": "Si2–H7", "group": "H", "length_ang": 1.489, "bond_order": 0.9, "charge": -0.18, "angle_from_the_leaving_atom": 109}], "highest_filled_eV": -9.027, "lowest_empty_eV": 0.792}, "etchant_with_its_waters": {"molecules": "HO₂⁻ + 3 H₂O", "highest_filled_eV": -8.871, "imaginary_modes_counted_as_real_per_cm": ["54i"]}}, "mechanism": "oxidation in several steps", "lowest_path_found": [{"point": "the reactants' complex", "molecules": "Si₂H₆PO⁻ + H₂O₂ + 3 H₂O", "free_energy_at_25_C_kJ_per_mol": {"ωB97M-V": 0.5, "PBE0-D3(BJ)": -4.7, "r²SCAN-D4": -6.8, "LC-ωPBE-D3(BJ)": 2.1, "CCSD(T)": -0.2, "ωB97M-V in C-PCM": -3.8}, "energy_without_thermal_terms_by_ωB97M-V_kJ_per_mol": -67.7, "centre": "Si2", "centre's_charge": 0.86, "centre's_neighbours": [{"atoms": "Si2–Si3", "group": "SiH₂(P), which leaves", "length_ang": 2.357, "bond_order": 0.92, "charge": 0.31}, {"atoms": "Si2–O1", "group": "O", "length_ang": 1.618, "bond_order": 0.89, "charge": -1.02, "hydrogen_bonds_accepted": 3, "angle_from_the_leaving_atom": 112}, {"atoms": "Si2–H11", "group": "H", "length_ang": 1.499, "bond_order": 0.88, "charge": -0.19, "angle_from_the_leaving_atom": 108}, {"atoms": "Si2–H12", "group": "H", "length_ang": 1.499, "bond_order": 0.88, "charge": -0.2, "angle_from_the_leaving_atom": 106}], "imaginary_modes_counted_as_real_per_cm": ["20i"]}, {"point": "saddle 1", "what": "Between the two ends of its descents, Si2–O5 forms.", "unstable_mode_per_cm": "57i", "that_mode_mostly_changes": ["Si2–O5"], "free_energy_at_25_C_kJ_per_mol": {"ωB97M-V": 33.2, "PBE0-D3(BJ)": 36.0, "r²SCAN-D4": 30.1, "LC-ωPBE-D3(BJ)": 39.8, "CCSD(T)": 36.7, "ωB97M-V in C-PCM": 24.0}, "energy_without_thermal_terms_by_ωB97M-V_kJ_per_mol": -45.3, "centre": "Si2", "centre's_charge": 0.88, "centre's_neighbours": [{"atoms": "Si2–Si3", "group": "SiH₂(P), which leaves", "length_ang": 2.347, "bond_order": 0.93, "charge": 0.32}, {"atoms": "Si2–O1", "group": "OH", "length_ang": 1.676, "bond_order": 0.74, "charge": -0.93, "hydrogen_bonds_accepted": 0, "angle_from_the_leaving_atom": 117}, {"atoms": "Si2–O5", "group": "O(O)", "length_ang": 2.334, "bond_order": 0.18, "charge": -0.54, "hydrogen_bonds_accepted": 2, "angle_from_the_leaving_atom": 79}, {"atoms": "Si2–H11", "group": "H", "length_ang": 1.489, "bond_order": 0.88, "charge": -0.2, "angle_from_the_leaving_atom": 114}, {"atoms": "Si2–H12", "group": "H", "length_ang": 1.511, "bond_order": 0.85, "charge": -0.23, "angle_from_the_leaving_atom": 104}]}, {"point": "intermediate 1", "what": "an adduct", "molecules": "Si₂H₈PO₃⁻ + 3 H₂O", "free_energy_at_25_C_kJ_per_mol": {"ωB97M-V": 8.8, "PBE0-D3(BJ)": 13.6, "r²SCAN-D4": 7.9, "LC-ωPBE-D3(BJ)": 16.7, "CCSD(T)": 12.0, "ωB97M-V in C-PCM": 3.6}, "energy_without_thermal_terms_by_ωB97M-V_kJ_per_mol": -67.3, "centre": "Si2", "centre's_charge": 0.88, "centre's_neighbours": [{"atoms": "Si2–Si3", "group": "SiH₂(P), which leaves", "length_ang": 2.377, "bond_order": 0.88, "charge": 0.28}, {"atoms": "Si2–O1", "group": "OH", "length_ang": 1.8, "bond_order": 0.51, "charge": -0.92, "hydrogen_bonds_accepted": 1, "angle_from_the_leaving_atom": 93}, {"atoms": "Si2–O5", "group": "O(O)", "length_ang": 1.886, "bond_order": 0.44, "charge": -0.55, "hydrogen_bonds_accepted": 1, "angle_from_the_leaving_atom": 84}, {"atoms": "Si2–H11", "group": "H", "length_ang": 1.492, "bond_order": 0.89, "charge": -0.2, "angle_from_the_leaving_atom": 117}, {"atoms": "Si2–H12", "group": "H", "length_ang": 1.495, "bond_order": 0.88, "charge": -0.21, "angle_from_the_leaving_atom": 126}]}, {"point": "saddle 2", "what": "Between the two ends of its descents, Si3–O5 forms, Si2–Si3 breaks, O5–O6 breaks and H10 moves from O1 to O6.", "unstable_mode_per_cm": "316i", "that_mode_mostly_changes": ["O5–O6", "Si3–O5"], "free_energy_at_25_C_kJ_per_mol": {"ωB97M-V": 25.1, "PBE0-D3(BJ)": 19.2, "r²SCAN-D4": -7.8, "LC-ωPBE-D3(BJ)": 50.9, "CCSD(T)": 19.4, "ωB97M-V in C-PCM": 14.9}, "energy_without_thermal_terms_by_ωB97M-V_kJ_per_mol": -50.1, "centre": "Si2", "centre's_charge": 1.03, "centre's_neighbours": [{"atoms": "Si2–Si3", "group": "SiH₂(P), which leaves", "length_ang": 2.493, "bond_order": 0.67, "charge": 0.26}, {"atoms": "Si2–O1", "group": "OH", "length_ang": 1.737, "bond_order": 0.58, "charge": -0.91, "hydrogen_bonds_accepted": 1, "angle_from_the_leaving_atom": 167}, {"atoms": "Si2–O5", "group": "O(O)", "length_ang": 1.741, "bond_order": 0.6, "charge": -0.57, "hydrogen_bonds_accepted": 1, "angle_from_the_leaving_atom": 74}, {"atoms": "Si2–H11", "group": "H", "length_ang": 1.504, "bond_order": 0.83, "charge": -0.24, "angle_from_the_leaving_atom": 89}, {"atoms": "Si2–H12", "group": "H", "length_ang": 1.495, "bond_order": 0.85, "charge": -0.22, "angle_from_the_leaving_atom": 91}], "other_changing_bonds": [{"atoms": "Si3–O5", "length_ang": 2.629, "bond_order": 0.12}, {"atoms": "O5–O6", "length_ang": 1.594, "bond_order": 0.84}]}, {"point": "the products' complex", "molecules": "Si₂H₆PO₂⁻ + 4 H₂O", "free_energy_at_25_C_kJ_per_mol": {"ωB97M-V": -531.3, "PBE0-D3(BJ)": -506.4, "r²SCAN-D4": -524.0, "LC-ωPBE-D3(BJ)": -516.0, "CCSD(T)": -538.6, "ωB97M-V in C-PCM": -535.5}, "energy_without_thermal_terms_by_ωB97M-V_kJ_per_mol": -613.1, "centre": "Si2", "centre's_charge": 1.36, "centre's_neighbours": [{"atoms": "Si2–Si3", "group": "SiH₂(O)(P), which leaves", "length_ang": 3.139, "bond_order": 0, "charge": 0.99}, {"atoms": "Si2–O1", "group": "O", "length_ang": 1.596, "bond_order": 0.94, "charge": -1.04, "hydrogen_bonds_accepted": 3}, {"atoms": "Si2–O5", "group": "O(Si)", "length_ang": 1.667, "bond_order": 0.67, "charge": -1.02, "hydrogen_bonds_accepted": 0}, {"atoms": "Si2–H11", "group": "H", "length_ang": 1.492, "bond_order": 0.84, "charge": -0.24}, {"atoms": "Si2–H12", "group": "H", "length_ang": 1.491, "bond_order": 0.84, "charge": -0.23}]}], "barrier": {"at_25_C_kJ_per_mol": {"ωB97M-V": 33.2, "PBE0-D3(BJ)": 40.6, "r²SCAN-D4": 37.0, "LC-ωPBE-D3(BJ)": 50.9, "CCSD(T)": 36.9, "ωB97M-V in C-PCM": 27.9}, "range_over_the_methods_kJ_per_mol": 23.0, "that_range_as_percent_of_ωB97M-V's_barrier": 69, "by_ωB97M-V_it_runs": "from the separate reactants to saddle 1", "its_parts_by_ωB97M-V_kJ_per_mol": {"energy_in_a_vacuum": -121.4, "the_continuum": 76.1, "zero_point_energy": 16.8, "thermal_enthalpy": -6.0, "minus_T_times_entropy": 67.7}, "the_same_rise_by_the_structures'_B3LYP-D4_kJ_per_mol": 41.7}, "rates": [{"celsius": 25, "barrier_by_ωB97M-V_kJ_per_mol": 33.2, "log10_of_the_rate_per_second_with_1_mol_per_L_of_etchant": {"ωB97M-V": 7.0, "PBE0-D3(BJ)": 5.7, "r²SCAN-D4": 6.3, "LC-ωPBE-D3(BJ)": 3.9, "CCSD(T)": 6.3, "ωB97M-V in C-PCM": 7.9}, "log10_of_the_dilute_rate_constant_from_the_separate_reactants_by_ωB97M-V_L_per_mol_s": 7.0}, {"celsius": 80, "barrier_by_ωB97M-V_kJ_per_mol": 45.0, "log10_of_the_rate_per_second_with_1_mol_per_L_of_etchant": {"ωB97M-V": 6.2, "PBE0-D3(BJ)": 5.8, "r²SCAN-D4": 6.7, "LC-ωPBE-D3(BJ)": 3.6, "CCSD(T)": 5.7, "ωB97M-V in C-PCM": 7.6}}], "net_reaction": {"about": "That bond's reaction with the neutral reagent, between separate molecules in the continuum with no explicit water, each at 1 mol/L but for water, which is pure. The path's own products may differ from these, as by taking up water. Against eight measured equilibria, ωB97M-V's net reactions are 28 kJ/mol (109%) too favourable for the four in which HF replaces a borate's OH, and 6 (47%) off on average for the rest.", "smiles": "OO + O[SiH2][SiH2]P >> O + O[SiH2]O[SiH2]P", "free_energy_at_25_C_kJ_per_mol": {"ωB97M-V": -535.8, "PBE0-D3(BJ)": -507.9, "r²SCAN-D4": -523.2, "LC-ωPBE-D3(BJ)": -524.0, "CCSD(T)": -544.5, "ωB97M-V in C-PCM": -538.6}, "energy_without_thermal_terms_by_ωB97M-V_kJ_per_mol": -554.1}, "other_saddles_or_held_points": {"about": "These are the structures' own B3LYP-D4 energies, with no thermal terms, above the reactants' complex. None is on the paths above.", "list": [{"between": ["the reactants' complex", "an intermediate with the bond whole"], "is_a_saddle": true, "energy_kJ_per_mol": 38.1, "changing_bonds_ang": ["Si–O 2.22"]}, {"between": ["intermediate 1", "an intermediate with the bond whole"], "is_a_saddle": true, "energy_kJ_per_mol": 48.8, "changing_bonds_ang": ["Si–O 2.83", "Si–O 2.26"]}, {"between": ["the products' complex", "an intermediate with the bond whole"], "is_a_saddle": true, "energy_kJ_per_mol": 49.9, "changing_bonds_ang": ["Si–Si 2.43", "Si–O 2.49", "O–O 1.62", "O–H 1.99"]}]}, "starts_in_the_search": 8856, "series": ["SiH₂(OH) bound to a substituted Si, in which what changes is the group that leaves", "SiH₂(OH)–SiH₂PH₂ with each etchant"], "structures_ang": {"the separate cluster": ["O 2.078 0.296 0.487", "Si 1.062 -0.996 0.191", "Si -0.855 -0.260 -0.948", "P -1.782 1.517 0.136", "H 1.685 1.099 0.863", "H 1.890 -1.956 -0.581", "H 0.650 -1.643 1.468", "H -1.884 -1.332 -1.028", "H -0.531 0.183 -2.331", "H -1.768 0.896 1.415", "H -0.546 2.196 0.326"], "the reactants' complex": ["O -1.172 -0.307 -0.128", "Si -0.916 -0.895 -1.613", "Si 1.372 -1.233 -2.064", "P 2.669 0.594 -1.632", "O -0.248 -1.425 1.997", "O 1.180 -1.244 1.859", "O 1.373 1.386 2.449", "O -0.328 2.115 0.466", "O -3.655 0.080 0.756", "H -0.613 -1.014 1.135", "H -1.635 -2.191 -1.845", "H -1.409 0.033 -2.681", "H 1.969 -2.346 -1.273", "H 1.588 -1.568 -3.503", "H 2.260 0.715 -0.278", "H 1.732 1.548 -2.116", "H 1.303 -0.293 2.130", "H 0.956 1.608 3.296", "H 0.746 1.723 1.753", "H 0.222 2.404 -0.278", "H -0.656 1.199 0.201", "H -4.008 -0.800 0.955", "H -2.731 -0.089 0.412"], "saddle 1": ["O 0.832 0.660 -2.558", "Si -0.417 1.343 -1.674", "Si 0.144 2.411 0.340", "P 2.263 1.798 0.918", "O 0.024 -0.485 -0.291", "O 1.346 -1.066 -0.509", "O -1.740 -3.381 1.433", "O -0.420 -1.040 2.260", "O -1.463 -2.465 -1.214", "H 1.261 -0.077 -2.074", "H -1.727 0.637 -1.632", "H -0.722 2.480 -2.620", "H -0.729 1.980 1.466", "H 0.043 3.901 0.276", "H 2.424 2.684 2.015", "H 2.928 2.626 -0.025", "H 1.914 -0.537 0.089", "H -1.721 -3.155 0.476", "H -1.275 -2.618 1.843", "H -0.234 -0.782 1.306", "H 0.452 -1.159 2.664", "H -0.918 -1.678 -0.901", "H -2.267 -2.077 -1.589"], "intermediate 1": ["O 1.200 1.579 -0.845", "Si -0.446 1.123 -0.277", "Si 0.399 0.131 1.711", "P 1.360 1.689 3.085", "O -2.094 0.422 0.315", "O -3.184 0.762 -0.600", "O -1.863 -2.260 0.002", "O 0.689 -2.854 -1.061", "O 2.416 -0.689 -1.621", "H 1.706 2.151 -0.248", "H -0.962 2.519 -0.170", "H -0.675 0.433 -1.583", "H -0.569 -0.593 2.583", "H 1.502 -0.830 1.423", "H 2.104 2.343 2.064", "H 0.277 2.609 3.039", "H -2.936 0.293 -1.420", "H -1.996 -1.284 0.140", "H -2.522 -2.510 -0.663", "H -0.176 -2.551 -0.708", "H 1.217 -2.044 -1.237", "H 2.019 0.184 -1.350", "H 2.535 -0.623 -2.580"], "saddle 2": ["O -0.691 -1.850 1.038", "Si 0.032 -0.290 1.286", "Si 0.911 2.036 1.109", "P 2.801 2.154 2.410", "O -1.137 0.582 0.336", "O -2.491 -0.173 -0.033", "O -0.593 1.393 -2.296", "O 0.068 -2.948 -1.323", "O -1.686 -1.157 -2.533", "H -1.647 -1.766 0.865", "H 1.402 -0.805 0.939", "H -0.123 -0.150 2.767", "H 0.074 3.167 1.626", "H 1.400 2.517 -0.225", "H 3.396 0.959 1.915", "H 2.233 1.525 3.553", "H -2.260 -0.528 -0.929", "H 0.352 1.566 -2.420", "H -0.693 1.209 -1.335", "H -0.142 -2.589 -0.421", "H -1.014 -1.798 -2.201", "H 1.003 -2.737 -1.465", "H -1.194 -0.317 -2.663"], "the products' complex": ["O -0.847 -0.635 0.446", "Si -0.880 -2.006 -0.371", "Si 1.925 -1.587 -1.715", "P 1.968 0.601 -2.287", "O 0.448 -2.202 -1.359", "O -0.505 2.645 1.868", "O -1.511 1.698 -0.592", "O 1.203 0.398 1.759", "O -2.222 0.276 2.572", "H -0.894 2.474 0.981", "H -0.887 -3.205 0.516", "H -2.052 -2.101 -1.288", "H 2.844 -1.742 -0.557", "H 2.459 -2.355 -2.866", "H 0.787 0.550 -3.078", "H 1.315 1.055 -1.111", "H 0.192 1.954 1.926", "H -1.257 0.781 -0.263", "H -0.887 1.883 -1.310", "H 0.475 -0.050 1.230", "H 1.912 0.561 1.120", "H -1.770 -0.155 1.798", "H -1.815 1.161 2.581"]}, "run_times": ["search by a learned potential (OrbMol-v2) plus a model of solvation, 4 runs (11 to 23 atoms): 49 to 1,093 s each on 16 vCPUs (AMD EPYC, Intel Xeon).", "convergence of saddles, with the descents to their ends, by B3LYP-D4 in C-PCM water, in PySCF, 5 runs (23 atoms): 389 to 855 s each on 8 vCPUs (AMD EPYC).", "relaxation of the lowest candidates by B3LYP-D4 in C-PCM water, in PySCF, 3 runs (23 atoms): 323 to 442 s each on 8 vCPUs (AMD EPYC).", "vibrations by B3LYP-D4 in C-PCM water, in PySCF, 5 runs (23 atoms): 509 to 762 s each on 16 vCPUs (AMD EPYC, Intel Xeon).", "def2-TZVPD single points in PySCF, in four functionals in SMD water, and in ωB97M-V also in C-PCM and a vacuum, 13 runs (3 to 23 atoms): 18 to 746 s each on 4 vCPUs (AMD EPYC, Intel Xeon).", "relaxation of the lowest candidates by B3LYP-D4 in C-PCM water, in PySCF, 5 runs (3 to 12 atoms): 17 to 159 s each on 4 vCPUs (AMD EPYC, Intel Xeon).", "vibrations by B3LYP-D4 in C-PCM water, in PySCF, 5 runs (3 to 12 atoms): 7 to 285 s each on 4 vCPUs (AMD EPYC).", "search by a learned potential (OrbMol-v2) plus a model of solvation, 2 runs (3 to 4 atoms): 10 to 60 s each on 4 vCPUs (AMD EPYC)."]}